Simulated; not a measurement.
{"fragment": "Al(CH3)2", "formula": "AlC2H6", "covered_by": "Al*, 16 in the cell, or 14.9 a nm²", "face": "RuAl(100)", "about": "Part of a network of reactions for the thermal atomic layer deposition of RuAl on itself. The slab was cut from the crystal at rev-vdW-DF2's lattice (a = 2.993 Å), and is 8.8 Å thick, with its lowest 57% of atoms held and Al outermost. In rev-vdW-DF2 it had the lowest surface energy of 8 endings of 5 low-index faces that aren't polar, each in its smallest cell, at chemical potentials midway between those of the film's equilibria with its two neighbouring solids. In rev-vdW-DF2's tests of this slab with Cl, CO and an adatom, a finer k-mesh than the energies' moved an energy of adsorption by up to 0.02 eV (0.9%), a wider cell (where the site was the same) by 0.02 eV (0.9%), and more held layers by 0.02 eV (1.2%), where the percentages are of those energies' mean size.", "method": "Plane-wave PAW DFT in our DFT code. rev-vdW-DF2 made the structures and vibrations, from starts that learned potentials proposed, and r²SCAN+rVV10, optB88-vdW and RPBE are single points on those structures. optB88-vdW is close kin to rev-vdW-DF2, so their agreement shows little. RPBE has no dispersion, so it binds large fragments too weakly, to the slab and to each other. A star marks what is adsorbed. Energies are electronic, with no zero-point energy unless they say so. PET-MAD ran with D3 dispersion. The slab is Al48Ru36, with its lowest 48 atoms held, in a cell of 1.07 nm² by 30 Å, with a dipole correction. Its k-mesh is 2×2 shifted for structures and 3×3 for energies, which are extrapolated from a Gaussian smearing of 0.2 eV. Each energy had a search for lower electronic states. rev-vdW-DF2's also tested for a magnet, and the other methods have spin only where it found one. In a bond or a structure the slab's atoms are marked (s) and the layer's (l), and z is from the slab's highest atom under the layer alone. Atoms count as bonded within 1.22 times the sum of their covalent radii plus 0.1 Å, and hollows of different stacking aren't told apart. Wavenumbers are with the slab held still, so by the reduced mass the stretch of a bond to one of its atoms is too low, by up to about half where that atom is much the lighter. The layer is held still too, so the stretch of a heavy atom's bond to one of its light atoms can be several times too low. The layer serves as the surface. Its atoms stay near their places in the lowest arrangement found in which all touch the slab, and none of the slab's moves by over about 1.8 Å. Each energy is taken against that layer alone. Whatever the equation names is added to the whole layer. Whether such a layer would form, or last at a process's temperature, isn't tested here.", "the_layer_alone_in_rev-vdW-DF2": {"copies_by_their_bonds": {"Al to 4 Al and 1 Ru": 8, "Al to 4 Al": 4, "no bond to the slab": 4}, "contacts_of_bonding_length_between_copies": {"Al–Al": 40}}, "known_errors": ["Against 9 binding energies of H, O and small molecules on Ru, Rh and Ir, derived from measurements, the mean absolute error was 0.33 eV (29% of the mean size) in rev-vdW-DF2, 0.49 (43%) in r²SCAN+rVV10, 0.33 (29%) in optB88-vdW and 0.29 (25%) in RPBE. In rev-vdW-DF2, all of them were too strong. RPBE's error is mostly that of NH₃ and two alkanes, which it binds too weakly or not at all. In rev-vdW-DF2, 7 differences between them of over 0.2 eV (0.61 on average) were 25% off, and 100% had the right sign. So rev-vdW-DF2 missed our pass mark (0.2 eV and 25%, with differences under 50% off and 85% right in sign). Trends between faces are barely tested. No measured case had a halogen, a precursor or a large ligand, or was on Mo or a compound.", "In all 26 whole reactions that were checked against tabulated enthalpies (of metal halides, carbonyls and RuO₄), all four methods put the way from the gaseous precursor to the film too far uphill, by a mean 1.6 to 1.9 eV a molecule (47% to 57% of the mean size). Their spread doesn't show this error, and how it's shared among the steps is unknown.", "That check is of clean faces. Among spectators only two values were checked, water's binding among O on Ru and CO's barrier to burning among O on Rh (with 0.44 of a layer, against the measured 0.5), and the mean absolute error was 0.18 eV (20% of the mean size) in rev-vdW-DF2, 0.33 (37%) in r²SCAN+rVV10, 0.18 (21%) in optB88-vdW and 0.27 (30%) in RPBE. These are too few for a pass.", "A lower arrangement may exist. A fragment that is no step's reactant has seldom had such a start.", "Of 161 random states and tops on covered faces, a search twice as long from another seed found one lower by over 0.1 eV for 29 (18%), by 1.12 eV at most, and only a higher one for 25. It found one for 1 of the 2 that had none.", "In 14 random cases with no spin in the narrower cells, VASP's r²SCAN+rVV10 gave the saddles' heights over their two ends within 0.008 eV of this program's on average (1.0% of their mean size), and 0.04 eV at worst."], "search": "The learned potential PET-MAD relaxed 112 starts, and then 64 changes to the lowest. Another learned potential relaxed the lowest again, with more starts. DFT relaxed 5 of the proposed structures.", "reaction": "Al(solid) + 2 CH4(g) → Al(CH3)2* + H2(g)", "its_energy_eV": {"covered": {"rev-vdW-DF2": 0.61, "r²SCAN+rVV10": 0.67, "optB88-vdW": 0.4, "RPBE": 1.02, "range": "0.62 eV, 92% of their mean size (0.27 eV without RPBE)", "signs": "agree"}, "clean": {"rev-vdW-DF2": 0.85, "r²SCAN+rVV10": 0.88, "optB88-vdW": 0.69, "RPBE": 1.46}}, "rise_from_the_clean_face_eV": {"rev-vdW-DF2": -0.24, "r²SCAN+rVV10": -0.21, "optB88-vdW": -0.29, "RPBE": -0.43, "range": "0.22 eV, 75% of their mean size (0.08 eV without RPBE)", "signs": "agree"}, "in_rev-vdW-DF2": {"bonded": "Al to 2 Al", "bonded_on_the_clean_face": "Al to 4 Al and 1 Ru; C to 1 Al", "bonds_to_the_slab_Å": {"Al1–Al(l)": [2.66, 2.66]}, "own_bonds_Å": {"Al1–C2": 1.98, "C2–H3": 1.1, "C2–H4": 1.1, "C2–H5": 1.1, "Al1–C6": 1.98, "C6–H7": 1.1, "C6–H8": 1.1, "C6–H9": 1.1}, "bader_charge_e": 0.49, "bader_charges_e": {"Al1": 1.93, "C2": -0.69, "H3": -0.01, "H4": -0.01, "H5": -0.02, "C6": -0.69, "H7": -0.01, "H8": -0.01, "H9": -0.01}, "work_function_eV": {"the_layer_alone": 4.3, "with_it": 4.54}, "wavenumbers_cm-1": "23 74 85 100 108 116 122 169 204 533 584 606 631 650 710 1154 1161 1392 1395 1397 1403 2921 2922 2994 2995 3000 3005", "structure_Å": "Al1 0.00 0.00 5.21; C2 -1.48 0.98 6.10; H3 -2.07 0.30 6.74; H4 -1.08 1.78 6.74; H5 -2.17 1.44 5.37; C6 1.43 -0.95 6.21; H7 2.16 -1.43 5.54; H8 0.99 -1.73 6.85; H9 1.98 -0.25 6.86; Al(l) -0.96 -1.56 3.28; Al(l) 1.07 1.48 3.28"}, "doubts": ["Some of these results are doubtful; see the notes after them."], "notes_on_the_results": {"doubts": ["The layer itself may not last. In rev-vdW-DF2 a structure of it in which a copy rose out of contact with the slab lay 0.46 eV lower, and was set aside."]}, "run_times": ["a search for a fragment's layers with the learned potential PET-MAD (108 atoms): 731 s on 16 vCPUs (AMD EPYC).", "anneals by molecular dynamics, and relaxations with a learned potential, and not DFT (100 atoms): 118 s on one shared H100.", "relaxations with a learned potential, and not DFT, 2 runs (100 to 109 atoms): 1 to 33 s each on one shared H100.", "rev-vdW-DF2 relaxation of a slab in our DFT code, 10 runs (100 to 109 atoms): 37 to 430 s each on 16 vCPUs (AMD EPYC, Intel Xeon).", "rev-vdW-DF2 single point on a slab in our DFT code, with a search for lower electronic states, 4 runs (100 to 109 atoms): 21 to 1,519 s each on 16 vCPUs (AMD EPYC, Intel Xeon).", "a search for a fragment's poses with the learned potential PET-MAD (109 atoms): 673 s on 16 vCPUs (Intel Xeon).", "r²SCAN+rVV10 single point on a slab in our DFT code, with a search for lower electronic states, 2 runs (100 to 109 atoms): 219 to 263 s each on 16 vCPUs (AMD EPYC, Intel Xeon).", "optB88-vdW single point on a slab in our DFT code, with a search for lower electronic states, 2 runs (100 to 109 atoms): 52 to 60 s each on 16 vCPUs (AMD EPYC).", "RPBE single point on a slab in our DFT code, with a search for lower electronic states, 2 runs (100 to 109 atoms): 59 to 130 s each on 16 vCPUs (Intel Xeon).", "rev-vdW-DF2 force constants of an adsorbate by finite differences in our DFT code, 2 runs (109 atoms): 364 to 380 s each on 16 vCPUs (AMD EPYC)."]}